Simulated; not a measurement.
{"formula": "Cs2PbO3", "space_group": "Cmcm", "property": "refractive index and optical absorption", "method": {"name": "r²SCAN by independent particles, moved to HSE06's gap, without excitons, local fields, phonons or spin–orbit coupling", "program": "dft", "known_error": "In our tests on 54 crystals with direct gaps over 1.2 eV, it missed the refractive index measured below the gap by 3% on average, while Abbe numbers were about a quarter too high, and absorption near the edge was often only half the measured."}, "notes": ["If p, d or f levels of Pb form a band edge, spin–orbit coupling mixes them, which can brighten a weak or forbidden transition, though not one that parity forbids, and can shrink the spread between polarisations.", "The onsets share the error of HSE06's gap. In our tests on 150 semiconductors to which it gave 1 to 4 eV, HSE06 missed the measured gap by 0.3 eV on average, and was up to about 1 eV too narrow in ionic ones.", "The remaining notes are on the crystal's structure and ground state.", "The gap in r²SCAN is typically 20 to 30% too narrow, by our tests."], "structure": {"cell": {"a": 11.377, "b": 7.846, "c": 6.087}, "sites": [["Cs", "8g", 0.1627, 0.146, 0.25], ["Pb", "4c", 0, 0.5888, 0.25], ["O", "4c", 0, 0.8489, 0.25], ["O", "8e", 0.3757, 0, 0]], "relaxed_in": "r²SCAN", "starting_structure": "a calculated one from the Materials Project"}, "values": {"refractive_index_at_long_wavelengths": 1.93, "electronic_permittivity": 3.73, "refractive_index_at_589_nm": 2.02, "refractive_index_at_589_nm_by_polarisation": {"along a": 1.99, "along b": 2.02, "along c": 2.03}, "birefringence_at_long_wavelengths": 0.029, "birefringence_at_589_nm": 0.043, "abbe_number": 13, "onset_of_direct_absorption_at_1_per_μm_eV": 2.99, "onset_above_band_gap_eV": 0.11, "onset_of_direct_absorption_at_10_per_μm_eV": 3.5, "direct_absorption_at_589_nm_per_μm": 0, "efficiency_of_an_ideal_solar_cell_0.5_μm_thick_by_direct_absorption_percent": 4.6}, "ground_state": {"method": "r²SCAN", "program": "dft", "energy_above_hull_meV_per_atom": 0, "magnetic_order": "none"}, "notes_on_the_results": {"notes": ["Every transition is moved up by 0.84 eV, which makes the least direct gap 2.89 eV, as in HSE06. That is also its band gap, to within 0.02 eV.", "The transition across r²SCAN's least direct gap, at Γ, is weak: its Kane energy 2|p|²/m is 0.51 eV, as a mean over polarisations (0.00 along a, 0.00 along b and 1.5 along c). The first transition at that point whose mean Kane energy is 1 eV or more lies 0.35 eV higher.", "Some polarisation reaches 1 per μm at 2.91 eV, and at 3.24 eV all of them do, a spread of 0.33 eV. By axis, it is first reached at 3.13 eV along a, 3.24 eV along b and 2.91 eV along c.", "Up to 10 eV, the mean ε₂, smoothed, has peaks of 2.7 at 3.9 eV, 2.1 at 5.9 eV and 3.9 at 7.2 eV.", "Sunlight (AM1.5G) offers 2.6 mA/cm² above the band gap of 2.88 eV, of which a film 500 nm thick on a mirror, with no reflection at its front, absorbs 2.0. With only the radiative loss of a perfect absorber with that gap, a film's efficiency would be 4.6%.", "The remaining notes are on the crystal's structure and ground state.", "The crystal's relaxation began in space group Cmc2_1 with 12 atoms in the primitive cell, and ended within 0.03 Å of the higher symmetry of space group Cmcm."]}, "run_times": {"this_property": ["HSE06 single point with band energies (12 atoms, 36 k-points, bands at 5 k-points): 36 s on 16 vCPUs (AMD EPYC).", "r²SCAN single point with independent-particle optics, 2 runs (12 atoms, 72 k-points): 17 s (1 k-point for the optics, 21 empty bands) and 3.7 min (51 empty bands) on 4 vCPUs (AMD EPYC).", "Together these used 26 vCPU-minutes."]}}